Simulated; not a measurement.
{"formula": "LuS", "space_group": "Fm-3m", "property": "Bader charges", "method": {"name": "r²SCAN, with Bader's analysis of the density", "program": "our DFT code", "known_error": "In our tests on over 100 crystals, our DFT code's and VASP's mean charges of an element differed by 0.01 e in the median, and by about 0.3 e at most, in perchlorates, where our DFT code's match a calculation with all the electrons."}, "notes": ["A Bader charge is not an oxidation state: in a salt it's usually smaller, and in an alloy it also counts how the atoms share the space.", "Our own script averages the atoms' charges, and gives any maximum of the density on a bond between two like atoms of a non-metal or metalloid to those atoms.", "Electrons between the atoms, as in an electride, count as an atom's unless the density has a maximum there."], "structure": {"cell": {"a": 5.361}, "sites": [["Lu", "4a", 0, 0, 0], ["S", "4b", 0.5, 0.5, 0.5]], "relaxed_in": "r²SCAN", "starting_structure": "a measured one from the Crystallography Open Database"}, "values": {"mean_charges_e": {"Lu": 1.7, "S": -1.7}, "mean_basin_volumes_Å3": {"Lu": 14.1, "S": 24.4}}, "ground_state": {"method": "r²SCAN", "program": "our DFT code", "energy_above_hull_meV_per_atom": 0, "magnetic_order": "none"}, "run_times": {"this_property": ["Our DFT code, r²SCAN single point with Bader charges (2 atoms, 5,488 k-points): 5 s on 4 vCPUs (AMD EPYC)."]}}